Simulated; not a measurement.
{"formula": "TlBiSeS", "space_group": "R3m", "property": "refractive index and optical absorption", "method": {"name": "r²SCAN+rVV10 by independent particles, moved to HSE06's gap, without excitons, local fields, phonons or spin–orbit coupling", "program": "dft", "known_error": "In our test on PbTe, whose gap spin–orbit coupling nearly closes, this method falsely made it a solar cell of 28% efficiency."}, "notes": ["If p, d or f levels of Tl and Bi form a band edge, spin–orbit coupling mixes them, which can brighten a weak or forbidden transition, though not one that parity forbids, and can shrink the spread between polarisations.", "The onsets share the error of HSE06's gap. In our tests on 56 compounds of Tl, Pb or Bi, HSE06 without spin–orbit coupling missed the measured gap by 0.5 eV on average, and was usually too wide.", "The remaining notes are on the crystal's structure and ground state.", "Without spin–orbit coupling, the gap in r²SCAN+rVV10 of a compound of Pb, Bi or Po can be far wider than the real one, as it is in PbTe and Bi₂Te₃.", "With spin–orbit coupling a gap in r²SCAN+rVV10 is usually too narrow, so it needn't be nearer the real one than the gap without."], "caution": "Some of these results are doubtful; see the notes after them.", "values": {"refractive_index_at_long_wavelengths": 3.83, "electronic_permittivity": 14.6, "refractive_index_at_589_nm": 4.82, "refractive_index_at_589_nm_by_polarisation": {"across c": 4.84, "along c": 4.79}, "birefringence_at_long_wavelengths": 0.072, "birefringence_at_589_nm": 0.054, "abbe_number": null, "onset_of_direct_absorption_at_1_per_μm_eV": 1.09, "onset_above_band_gap_eV": 0.42, "onset_of_direct_absorption_at_10_per_μm_eV": 1.89, "direct_absorption_at_589_nm_per_μm": 16, "efficiency_of_an_ideal_solar_cell_0.5_μm_thick_by_direct_absorption_percent": 17.2}, "structure": {"cell": {"a": 4.171, "c": 22.383}, "sites": [["Tl", "3a", 0, 0, 0], ["Bi", "3a", 0, 0, 0.4926], ["Se", "3a", 0, 0, 0.2341], ["S", "3a", 0, 0, 0.7569]], "relaxed_in": "r²SCAN+rVV10", "starting_structure": "a calculated one from the Open Quantum Materials Database"}, "ground_state": {"method": "r²SCAN+rVV10", "program": "dft", "energy_above_hull_meV_per_atom": 3, "magnetic_order": "none"}, "notes_on_the_results": {"notes": ["Spin–orbit coupling takes much of HSE06's gap, so this spectrum, which lacks it, may be far from the real one.", "Every transition is moved up by 0.19 eV, which makes the least direct gap 0.67 eV, as in HSE06. That is also its band gap.", "The transition across r²SCAN+rVV10's least direct gap, at Γ, is weak: its Kane energy 2|p|²/m is 0.87 eV, as a mean over polarisations (0.00 across c and 2.6 along c). The first transition at that point whose mean Kane energy is 1 eV or more lies 1.43 eV higher.", "Direct absorption that is under 1 per μm, but can still matter in a thick piece, begins at the least direct gap of 0.67 eV.", "Some polarisation reaches 1 per μm at 0.95 eV, and at 1.10 eV all of them do, a spread of 0.15 eV. By axis, it is first reached at 1.10 eV across c and 0.95 eV along c.", "Up to 8 eV, the mean ε₂, smoothed by 0.1 eV, has a peak of 35 at 3.2 eV.", "Light of 589 nm lies above the direct gap, so the index there is the real part of a complex one, which we haven't tested and which can change fast with the wavelength. The mean index rises by 0.6034 from 656 to 486 nm, for an Abbe number of 6.3, which doesn't count, since the crystal absorbs at or near those wavelengths.", "Sunlight (AM1.5G) offers 61.1 mA/cm² above the band gap of 0.67 eV, of which a film 500 nm thick on a mirror, with no reflection at its front, absorbs 47.4. With only the radiative loss of a perfect absorber with that gap, a film's efficiency would be 17.2%.", "Spin–orbit coupling, which is left out, narrows the least direct gap by 0.58 eV, and may move the onsets by as much. A solar cell's efficiency could be far from this one.", "Spin–orbit coupling may invert these bands, which would make this spectrum's edge false."]}, "run_times": {"this_property": ["HSE06 single point with band energies (4 atoms, 196 k-points, bands at 1 k-point): 19 s on 16 vCPUs (AMD EPYC).", "r²SCAN+rVV10 single point with independent-particle optics (4 atoms, 338 k-points, 169-point k-mesh for the optics, 46 bands, k·p interpolation between the k-points): 26 s on 4 vCPUs (AMD EPYC).", "r²SCAN+rVV10 single point with independent-particle optics (4 atoms, 338 k-points, 1 k-point for the optics, 6 empty bands): 18 s on 4 vCPUs (AMD EPYC).", "Together these used 8.0 vCPU-minutes."]}}